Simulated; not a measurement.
{"formula": "Ca3Zr2O7", "space_group": "Cmcm", "property": "surface energy and band edges", "of": {"face": "(3 1 1)", "termination": "half a plane of O, with 2 Ca at 0.67 Å, half a plane of O at 0.82 Å and O at 1.20 Å beneath it as cut"}, "method": {"name": "r²SCAN on a slab, with HSE06 for the band edges that are marked so", "program": "dft", "known_error": "In our tests on ten faces, ionisation energies were on average 0.4 eV off in HSE06 and 0.8 in r²SCAN, and up to 1.1 and 1.7 too low (MgO), and seven faces' affinities 0.3 and 0.4 eV off on average, and up to 0.9 and 1.2; the surface energy is untested."}, "notes": ["The band edges are the crystal's own, and leave out the face's states in the gap.", "The cut isn't flat, but goes round some atoms.", "The slab is bare and stoichiometric. A learned potential (PET-OMat) chose its cut and starting positions, from which r²SCAN relaxed it, with its middle held. A reconstruction may have been missed.", "The remaining notes are on the crystal's structure and ground state.", "The gap in r²SCAN is typically 20 to 30% too narrow, by our tests."], "caution": "Some of these results are doubtful; see the notes after them.", "structure": {"cell": {"a": 19.847, "b": 5.753, "c": 5.738}, "sites": [["Ca", "4c", 0, 0.2217, 0.25], ["Ca", "8g", 0.1923, 0.2435, 0.25], ["Zr", "8g", 0.1014, 0.745, 0.25], ["O", "4c", 0, 0.6296, 0.25], ["O", "8e", 0.0763, 0, 0], ["O", "8e", 0.3726, 0, 0], ["O", "8g", 0.2008, 0.8529, 0.25]], "relaxed_in": "r²SCAN", "starting_structure": "a calculated one from the Materials Project", "slab": {"atoms": 120, "thickness_A": 17.3, "surface_cell": {"a": 8.13, "b": 11.82, "gamma": 99.8}}}, "values": {"surface_energy_J_per_m2": null, "ionisation_energy_eV": 5.61, "electron_affinity_eV": 1.55, "ionisation_energy_hse06_eV": 6.25, "electron_affinity_hse06_eV": 1.21, "gap_at_face_eV": 3.88, "filled_surface_states_above_valence_top_eV": 0.18, "tensile_surface_stress_averaged_over_directions_N_per_m": 0.6, "outer_atoms_move_out_from_slab_middle_A": {"O": -0.12}}, "ground_state": {"method": "r²SCAN", "program": "dft", "energy_above_hull_meV_per_atom": 61, "magnetic_order": "none"}, "notes_on_the_results": {"notes": ["Relaxed in a learned potential, the crystal would itself distort in this face's cell. That may have lowered the surface energy by up to 0.18 J/m², so it isn't given as a value. The slab's free planes may have distorted too, so its other values are less sure.", "Relaxing forms new Ca–O bonds of 2.25 Å in place of severed ones.", "It moves O atoms by up to 1.1 Å, so the values are of a face that has rearranged, and may no longer end as it was cut.", "The surface energy isn't converged with thickness: a thinner slab gives 1.27 J/m².", "The gap at the face isn't converged with thickness: a thinner slab's is at most 3.44 eV.", "The cut breaks 10.6 Ca–O (2.25 to 2.93 Å) and 6.3 Zr–O (2.08 to 2.12 Å) bonds per nm², besides 8.5 Ca–O (2.99 to 3.05 Å) contacts, for the two new faces together.", "The remaining notes are on the crystal's structure and ground state.", "Another structure of this formula, one built by analogy in space group Cmc2_1, lies 37 meV per atom below the crystal."]}, "run_times": {"this_property": ["The learned potential PET-OMat, first guess at the structure, which DFT may not use (24 atoms): 9 s on 4 vCPUs (Intel Xeon).", "The learned potential PET-OMat, screening and relaxations of candidate slabs, 5 runs: from 85 s (at most 128 atoms, 1 face) to 11 min (at most 128 atoms, 12 faces) on 16 vCPUs, summing to 24 min.", "r²SCAN relaxation in a fixed cell, 6 runs (cell with vacuum): from 19 s (48 atoms, 6 k-points, 6 steps) to 2.4 min (144 atoms, 4 k-points, 9 steps) on 16 vCPUs (AMD EPYC), summing to 6.1 min.", "r²SCAN single point, 9 runs (cell with vacuum): from 11 s (48 atoms, 6 k-points) to 95 s (144 atoms, 6 k-points) on 16 vCPUs (AMD EPYC), summing to 5.0 min.", "r²SCAN single point (24 atoms, 40 k-points): 14 s on 4 vCPUs (AMD EPYC).", "r²SCAN single point (24 atoms, 54 k-points): 17 s on 16 vCPUs (AMD EPYC).", "r²SCAN single point (24 atoms, 42 k-points): 16 s on 4 vCPUs (Intel Xeon 6975P-C).", "r²SCAN single point with band energies, 3 runs (cell with vacuum): from 61 s (72 atoms, 8 k-points, bands at 18 k-points) to 3.0 min (144 atoms, 6 k-points, bands at 17 k-points) on 16 vCPUs, summing to 6.8 min.", "r²SCAN single point with band energies, 2 runs (24 atoms, bands at 1 k-point): 8 s (20 k-points) and 8 s (24 k-points) on 4 vCPUs (AMD EPYC).", "HSE06 single point with band energies (24 atoms, 20 k-points, bands at 1 k-point): 20 s on 16 vCPUs (AMD EPYC).", "HSE06 single point, 3 runs (cell with vacuum): from 62 s (48 atoms, 6 k-points) to 2.1 min (72 atoms, 4 k-points) on 16 vCPUs (AMD EPYC), summing to 4.8 min.", "Together these used 13 vCPU-hours.", "These runs were for 3 cuts of its faces together."]}}